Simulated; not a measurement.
{"formula": "Y2Mo3O12", "space_group": "P-42_1m", "property": "point defect", "of": {"defect": "interstitial O"}, "method": {"name": "HSE06 supercell at one k-point, with the atoms held where r²SCAN left them after a search in PBEsol, and corrected for its size", "program": "VASP 6.6.1, with our DFT code for the band gap and the permittivities, and pydefect 0.10.1 for the correction"}, "notes": ["Charges from +2 to −2 were calculated, in a supercell of 68 atoms whose images lie 10.4 Å apart. There, at one mean-value k-point, away from Γ, VASP relaxed 18 defect structures with PBEsol, and then, with r²SCAN, the best at each charge that the defect held. A relaxation stops, often at its first step in the second functional, once it is predicted to gain under 4 meV more in the first or 8 meV in the second, and that gain is counted. One that runs out of steps may have up to 50 meV left. The size correction (after Kumagai and Oba) uses a static permittivity of 8.0 to 8.3 by axis.", "Only its likeliest places were calculated, so a lower one may have been missed. Only the nearest neighbours are listed, so longer bonds may be left out.", "In such a compound of Mo, HSE06's gap may be too wide as well as too narrow, and the levels' depths err with it.", "The remaining notes are on the crystal's structure and ground state.", "A real form can lie above another if it is made at high pressure or temperature. DFT can also misrank two forms, as r²SCAN puts rutile above anatase, and hcp Co above bcc.", "In a wide-gap oxide of Ti, V, Nb, Ta, Mo or W, the gap in r²SCAN is typically 0 to 15% below the measured edge of absorption, by our tests."], "caution": "Some of these results are doubtful; see the notes after them.", "structure": {"cell": {"a": 7.366, "c": 10.569}, "sites": [["Y", "4e", 0.1865, 0.6865, 0.2615], ["Mo", "2a", 0, 0, 0], ["Mo", "4e", 0.2069, 0.7069, 0.6444], ["O", "4e", 0.1946, 0.6946, 0.4789], ["O", "4e", 0.3734, 0.8734, 0.6904], ["O", "8f", 0.0045, 0.225, 0.704], ["O", "8f", 0.0407, 0.8095, 0.0967]], "relaxed_in": "r²SCAN", "starting_structure": "a calculated one from the Materials Project"}, "values": {"host_band_gap_eV": 5.02, "stable_charges": [2, 0, -2], "further_charges_may_be_stable": true, "transition_levels": [{"charges": "+2/0", "above_valence_band_eV": 1.14, "below_conduction_band_eV": 3.89}, {"charges": "0/-2", "above_valence_band_eV": 3.27, "below_conduction_band_eV": 1.76}]}, "ground_state": {"method": "r²SCAN", "program": "our DFT code", "energy_above_hull_meV_per_atom": 8, "magnetic_order": "none"}, "notes_on_the_results": {"notes": ["VASP then ran HSE06 on five of the defect's structures and on the perfect cell, with the atoms held. Those are the states that were stable in r²SCAN or might become so, and the hybrid hasn't tested any other charge. The valence-band top is the perfect cell's highest level, moved by r²SCAN's step from its k-point to the true top, and the gap of 5.0 eV is HSE06's by our DFT code.", "As the Fermi level rises through the gap, the defect's charge goes from +2 to 0, then −2. (+2/0) lies 1.14 eV above the valence-band top and 3.89 eV below the conduction-band bottom. It takes more than one electron at once, but there the charge +1 lies 0.09 eV higher, so near that a negative U isn't shown. (0/−2) lies 3.27 eV above the valence-band top and 1.76 eV below the conduction-band bottom. It takes more than one electron at once, but there the charge −1 lies 0.05 eV higher, so near that a negative U isn't shown.", "Counting from the valence-band top, the study from r²SCAN's energies, in the same gap, has (+2/+1) at 0.94 eV; (+1/0) at 1.09 eV; (0/−1) at 3.00 eV; (−1/−2) at 3.22 eV.", "At a charge of −2, it has 1 Mo at 1.82 Å and 1 Y at 2.18 Å, and one O atom has moved 1.3 Å away from it. At a charge of 0, it has 1 O at 1.53 Å, and one O atom has moved 0.8 Å away from it. At a charge of +2, it has 2 O at 1.46 Å.", "At a charge of +1, HSE06 leaves a force of 2.0 eV/Å, net of any in the perfect cell, on an atom of a localised state that misses being stable by 0.09 eV, so that state might gain up to some tenths of an eV by relaxing.", "The remaining notes are on the crystal's structure and ground state.", "The crystal lies 8 meV per atom above another structure of this formula, one built by analogy with a form of Sm₂Mo₃O₁₂, in space group C2/c."], "on_the_method": {"known_error": "This sort of defect wasn't checked systematically, but donors' levels deeper than 0.1 eV were 0.3 eV from measured ones on average, and anion vacancies' 0.5 eV."}}, "run_times": {"this_property": ["Our DFT code, r²SCAN single point (34 atoms, 3×3×3 k-mesh): 24 s on 4 vCPUs (Intel Xeon).", "Our DFT code, HSE06 single point with band energies (34 atoms, 8 k-points, bands at 1 k-point): 2.3 min on 16 vCPUs (Intel Xeon).", "Our DFT code, r²SCAN single point with band energies (34 atoms, 32 k-points, bands at 4 k-points): 42 s on 4 vCPUs (Intel Xeon).", "Our DFT code, r²SCAN DFPT Γ-point phonons, permittivity and Born charges with their ground state (34 atoms, 3×3×3 k-mesh, further k-points of its own for the field's response): 1.7 min on 16 vCPUs (AMD EPYC).", "pydefect, finite-size charge corrections, 19 runs: 2 to 4 s each on 4 vCPUs, summing to 50 s.", "Its runs, timed or not, include those on the perfect crystal, and the semilocal search for the defect's structures."]}}